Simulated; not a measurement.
{"film": "amorphous In–Zn oxide (In:Zn = 5:1)", "defect": "one H in an oxygen vacancy", "method": "Plane-wave PAW DFT in VASP 6.6.1, with the potentials In_d, Ga_d_GW, Zn, O and H, at 450 eV, in a periodic amorphous cell of about 72 metal atoms, made self-consistent at the one k-point (¼, ¼, ¼). Each run begins with a rough one in PBEsol, which in a charged cell gives a BRMIX warning, as it starts from neutral atoms. Every run is a single point at a structure that r²SCAN relaxed in our DFT code, in a cell that a learned potential had quenched. A defect's structure is a minimum from a search about one site. It needn't be the lowest there, nor its charge the stable one. The cell has one defect for about 100 O, and a uniform background cancels any charge. Its O are matched to the perfect film's by the least movement, which also names any vacant site, and a distance from the defect is from the nearest of that site and its H. r²SCAN and LAK are meta-GGAs, and HSE06 is a screened hybrid. A shift is a core electron's binding energy, as XPS sees it, less its element's mean in the perfect cell. An initial-state shift has no hole, and is that of the depth of r²SCAN's 1s level, for the metals too. A shift with the hole comes from the cost in total energy of taking an electron from one atom's O 1s, In 3d, Ga 2p or Zn 2p shell and out of the cell, while the valence electrons relax, without spin, and the atoms and the other core electrons are held. That cost less the 1s level's depth is set against its mean over eight O, or two atoms of that metal, drawn at random from the perfect cell, and the difference is added to the initial-state shift. A defect's cell is aligned with the perfect one on the levels of the half of the atoms that lie furthest from the defect. The atoms described are any hydroxyl's O, the nearest metal to any H on metal and, where electrons are trapped, the nearby metal or pair of metals whose spheres gain most s electrons in r²SCAN. Beside an H, those must also match the metals that hold the electrons in our DFT code. If that leaves no O or no metal, the most changed one is added, which is that within 4 Å whose 1s level the defect moves most, up or down. In, Ga and Zn count as bonded to O within 2.65, 2.35 and 2.5 Å, and to H within 2.45, 2.2 and 2.25, and H to O within 1.3.", "film's_making": "The film is modelled by 7 cubic, periodic and stoichiometric cells of 174 atoms, with no surface and no hydrogen of their own. A learned potential cooled each from a melt, at 30 K/ps from 1,900 to 700 K, at no pressure. Most compositions were cooled more slowly, but those like this one then tend to crystallise. 1 more of this film's cells was dropped for beginning to crystallise. r²SCAN relaxed the cells to zero pressure, though a cube keeps a shear stress of about 1 GPa, and aged them: it put a vacancy (neutral, and +2) or a proton at each O, or a hydride beside each metal atom, relaxed, undid that and relaxed again, and kept any form that was over 0.04 eV lower with no O–O or metal–metal bond. A wider search can still find lower ones. A sputtered or ALD film isn't made so, and its structure may differ.", "known_errors": "An initial-state shift can have the wrong sign beside a defect: in our first 450 or so defects, r²SCAN's hole added 0.4 to 1.0 eV at a hydroxyl, and took 0.3 to 1.0 eV from a metal with trapped electrons, 0.2 ± 0.1 from a hydride's metal and 0.1 ± 0.2 from an O beside a vacancy. Beside a charged defect that was alone, with no free carriers, the shifts would be roughly 0.2 eV higher for each positive charge and lower for each negative one, which can be 100% of them, and that isn't added. The few drawn atoms leave the zero of the shifts with a hole unsure by about 0.04 eV, or 8% of a shift of 0.5 eV. In five defects' cells, a cutoff of 600 eV or four k-points moved r²SCAN's shifts by at most 0.01 eV, or 2% of their mean size. Between gases, such shifts were within about 5% of those of PySCF with all electrons, though each metal had only two or three gases. No larger cell was tried, and no second code has repeated a film.", "lab_check": "Against hydroxyls' measured O 1s shifts in eight crystalline hydroxides and oxyhydroxides, r²SCAN's were 14% (0.16 eV) off on average, mostly too small, which passes our bar of 25%. LAK's and HSE06's were 12% off. In amorphous InGaZnO₄, ZnGa₂O₄ and ZnAl₂O₄, seven separations of O 1s from a metal's line, less the same in that metal's own oxide, were 92% (0.23 eV) off in r²SCAN, which misses that bar, though the sources themselves scatter by 0.1 to 0.3 eV. The shifts of metal–metal bonds in GaSe and InSe had the right sign and were 33% too small, but are too few for a test. No shift at a vacancy or a hydride was checked.", "series": "XPS shifts: single H atoms in oxygen vacancies in amorphous In–Zn oxide (In:Zn = 5:1)", "cell": {"name": "cell 4, site 96", "atoms_with_no_defect": "In60 Zn12 O102", "side_Å": 13.25, "film's_density_g/cm³": 6.63}, "charge": "−1", "hydrogen_is": "H on metal", "metals_about_the_vacant_site_in_the_perfect_film": "In4", "atoms_within_4_Å_of_the_defect_or_described_below,_by_their_numbers_in_this_cell,_xyz_in_Å": "the vacant site: 0.54 -0.11 -0.68; H 173: 0.00 0.00 0.00; In 38: 0.70 -1.41 0.89; In 31: -0.05 1.94 0.30; In 50: 0.37 -0.92 -2.72; In 11: 2.74 0.35 -1.59; O 131: 1.24 2.12 -1.34; O 153: -1.53 -1.87 0.61; O 123: 2.80 -0.73 0.37; In 39: -2.42 0.13 1.14; O 132: -2.06 1.70 -0.38; O 109: 1.60 1.66 1.58; O 124: -1.19 1.61 2.21; O 108: 0.60 -0.76 2.92; O 84: 0.92 -2.97 -1.81; Zn 71: -2.43 0.50 -1.96; O 119: -1.72 -1.37 -2.59; O 102: -1.25 1.30 -3.25; O 144: -3.63 -0.48 -0.72; In 9: 0.48 1.31 3.50; In 44: 0.10 2.94 -2.89; O 146: 1.48 -3.27 1.31; O 152: 2.68 0.96 -3.68; O 79: 3.85 1.92 -0.73; In 30: -2.89 -2.42 -1.15", "about_this_form": ["In r²SCAN this form's highest filled level lies over the conduction edge or within 0.3 eV of it, so in a larger cell the band may take its electrons.", "Its H is bonded as at charge +1, and metals nearby trap the two further electrons. Except in Ga-rich films with no In, such forms nearly always lie over their site's form at +1 in HSE06, even with the Fermi level at the conduction edge."], "atoms": [{"line": "O 1s of atom 131", "is": "the most changed O within 4 Å", "neighbours_(and_how_many_O_each_metal_has)": "In at 2.09 Å (5 O), In at 2.10 Å (5 O), In at 2.27 Å (6 O), In at 2.34 Å (5 O)", "from_the_defect_Å": 2.43, "in_the_perfect_film": "In at 2.07 Å (5 O), In at 2.10 Å (6 O), In at 2.17 Å (6 O), In at 2.38 Å (6 O)", "moved_from_there_Å": 0.2, "initial-state_shift_in_r²SCAN_eV": 0.12, "of_which_the_change_from_the_perfect_film_eV": 0.36, "shift_with_the_hole_eV": {"r²SCAN": 0.04, "LAK": 0.01, "HSE06": 0.01}}, {"line": "In 3d of atom 38", "is": "the nearest metal to an H on metal", "neighbours": "O at 2.06, 2.13, 2.27 and 2.30 Å; H at 1.82 Å; nearest metal Zn at 3.29 Å", "from_the_defect_Å": 1.82, "in_the_perfect_film": "O at 2.04, 2.05, 2.13 and 2.17 Å; nearest metal Zn at 3.32 Å", "moved_from_there_Å": 0.24, "initial-state_shift_in_r²SCAN_eV": 0.44, "of_which_the_change_from_the_perfect_film_eV": 0.09, "shift_with_the_hole_eV": {"r²SCAN": 0.18, "LAK": 0.18, "HSE06": 0.19}}, {"line": "In 3d of atom 50", "is": "a metal with a share of the trapped electrons", "neighbours": "O at 2.15, 2.31 and 2.47 Å; nearest metal In at 2.91 Å", "from_the_defect_Å": 2.2, "in_the_perfect_film": "O at 2.12, 2.15, 2.19, 2.21, 2.32 and 2.37 Å; nearest metal Zn at 2.99 Å", "moved_from_there_Å": 0.35, "s_electrons_gained_in_r²SCAN": 0.3, "initial-state_shift_in_r²SCAN_eV": 0.54, "of_which_the_change_from_the_perfect_film_eV": 0.38, "shift_with_the_hole_eV": {"r²SCAN": -0.29, "LAK": -0.27, "HSE06": -0.35}}, {"line": "In 3d of atom 11", "is": "a metal with a share of the trapped electrons", "neighbours": "O at 2.11, 2.17, 2.24, 2.26 and 2.34 Å; nearest metal In at 2.91 Å", "from_the_defect_Å": 2.42, "in_the_perfect_film": "O at 2.07, 2.15, 2.19, 2.30, 2.32 and 2.38 Å; nearest metal In at 3.14 Å", "moved_from_there_Å": 0.24, "s_electrons_gained_in_r²SCAN": 0.04, "initial-state_shift_in_r²SCAN_eV": 0.06, "of_which_the_change_from_the_perfect_film_eV": 0.06, "shift_with_the_hole_eV": {"r²SCAN": -0.44, "LAK": -0.5, "HSE06": -0.49}}], "other_atoms_within_4_Å": {"columns": "the atom (and its neighbours), its distance from the defect in Å, its initial-state shift in r²SCAN, and the change in that from the perfect film, in eV", "rows": ["In 31 (5 O and 1 H, was 6 O) 1.97 -0.06 0.08", "O 153 (In4) 2.50 0.12 -0.17", "O 123 (In3) 2.57 -0.06 0.10", "In 39 (6 O) 2.68 0.68 0.11", "O 132 (In3Zn) 2.70 0.05 0.01", "O 109 (In4) 2.79 0.12 0.01", "O 124 (In4) 2.98 -0.11 -0.08", "O 108 (In3) 3.07 -0.08 -0.05", "O 84 (In3Zn, was In3) 3.10 -0.13 0.09", "Zn 71 (4 O, was 5 O) 3.16 0.29 0.04", "O 119 (In3Zn) 3.22 0.20 0.04", "O 102 (In2Zn, was In3Zn) 3.43 -0.45 -0.13", "O 144 (In2Zn2) 3.73 0.04 0.10", "In 9 (6 O) 3.76 -0.22 -0.09", "In 44 (5 O) 3.79 -0.10 0.05", "O 146 (In2Zn) 3.82 0.21 -0.18", "O 152 (In2Zn2, was In3Zn) 3.84 -0.46 -0.31", "O 79 (In3) 3.88 -0.29 0.11", "In 30 (6 O) 3.94 -0.41 0.09"]}, "initial-state_shifts_in_r²SCAN_of_the_cell's_101_O": {"mean_change_from_the_perfect_film_of_the_14_within_4_Å_eV": -0.01, "greatest_eV": {"here": 0.88, "at_the_same_sites_in_the_perfect_film": 0.88}, "number_over_+0.8_eV": {"here": 1, "at_the_same_sites_in_the_perfect_film": 1}}, "rough_addition_to_the_shifts_beside_the_defect_if_it_were_alone,_with_no_background_or_free_carriers,_as_a_point_charge_in_the_film's_calculated_static_permittivity_eV": -0.17, "mean_seconds_for_one_hole_on_16_vCPUs,_with_the_last_two_starting_from_r²SCAN's_orbitals": {"the start in PBEsol": 221, "r²SCAN": 335, "LAK": 444, "HSE06": 2260}, "run_times": ["r²SCAN ground state, with core levels and field gradients, in VASP, 2 runs (174 atoms): 573 to 654 s each on 16 vCPUs (AMD EPYC, Intel Xeon).", "single points with a core hole in r²SCAN, then LAK, then HSE06, in VASP, 4 runs (174 atoms): 2,474 to 4,686 s each on 16 vCPUs (AMD EPYC, Intel Xeon).", "LAK ground state, with core levels and field gradients, in VASP (174 atoms): 646 s on 16 vCPUs (Intel Xeon).", "HSE06 ground state, with core levels and field gradients, in VASP (174 atoms): 2,450 s on 16 vCPUs (Intel Xeon)."]}